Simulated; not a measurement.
{"material": "amorphous Ge₀.₆Al₀.₄O₁.₁N₀.₄₇ on 4H-SiC", "family": "amorphous insulators on GaN and silicon carbide", "design": {"channel": "4H-SiC", "host": "Ge", "guest": "Al", "share": 0.4, "nitrogen": 0.3}, "what": "one cell of amorphous Ge₀.₆Al₀.₄O₁.₁N₀.₄₇", "formula": "Al19Ge29N23O52", "method": "Quenched from the melt with the learned potential PET-MAD, which also gave the vibrations, and relaxed with its cell in r²SCAN (our DFT code). The gap with vibrations is from one snapshot, so its difference from the gap at rest is noisy. A gap is at Γ. It passes over one filled level for every 20 anions, and up to as many empty ones that are spread over fewer than ten atoms. The optical permittivity is from r²SCAN in VASP.", "check_against_measurements": {"summary": "Barriers for holes were compared with 18 photoemission values from three groups, mostly of simple oxides on GaN. A change of insulator within one group's values was 0.63 eV off, against 1.03 eV for predicting no change, but among the metal oxides alone it was hardly better than predicting no change. Barriers for electrons failed the same check (1.6 eV off, no better than no change), and oxynitrides, the interface's own dipole and the other properties are unchecked.", "properties": {"barrier for holes": {"bar": "missed, with an error in a change of 0.63 eV, where 0.5 was allowed and predicting no change gives 1.03", "least_change_taken_as_resolved": "0.65 eV"}}, "failed": {"barrier for electrons": "an error in a change of 1.63 eV, against a bar of 0.50 and 1.60 for predicting no change"}}, "known_limit": "Against 12 measured cases on GaN and SiC, ten of this method's conduction edges were within about 0.8 eV, as often high as low. MgO's was about 3 eV too low, and that of an oxide of Al and Ti 1.5 eV too high. So a change in the barrier for electrons between insulators was no better than predicting none.", "caveats": ["By our own rule, a cell is partly crystallised if its cations' strongest Bragg peak is over half a perfect crystal's. Glassy ones have 0.15 to 0.4 of it, and some lie between.", "The hybrid's gaps of these glasses can miss those of real films by about 2 eV either way. Silica's is 9.9 eV against a measured 8.9 (Afanas'ev and Stesmans, 2000), and MgO's barriers on GaN are 2.3 eV for holes and 0.1 for electrons, against a measured 1.2 and 2.8 (Supardan and colleagues, 2019)."], "quench_ps": 14.4, "partly_crystallised": false, "density_g_cm3": 3.665, "optical_permittivity_zz": 3.181, "gap_ev": {"r2scan": 2.891, "hse06": 3.932, "dielectric_dependent_pbe0": 5.274, "dielectric_dependent_pbe0_with_vibrations": 5.207}, "cations": {"Al": {"anions_around": 4.158, "median_bond_angstrom": 1.823}, "Ge": {"anions_around": 4.0, "median_bond_angstrom": 1.795}}, "largest_force_left_ev_angstrom": 0.044, "structure_from_learned_potential": {"lattice_angstrom": [[11.941, 0.0, 0.0], [0.0, 11.941, 0.0], [0.0, 0.0, 11.941]], "sites_fractional": [["O", 0.6022, 0.2483, 0.2307], ["O", 0.1468, 0.3675, 0.0006], ["Ge", 0.6149, 0.0833, 0.4478], ["N", 0.1341, 0.3359, 0.5961], ["Ge", 0.5722, 0.6928, 0.4964], ["O", 0.1982, 0.7467, 0.433], ["O", 0.2341, 0.5249, 0.508], ["Al", 0.8518, 0.4586, 0.0399], ["Al", 0.6765, 0.2947, 0.5986], ["O", 0.8895, 0.7664, 0.8611], ["O", 0.8468, 0.8902, 0.0857], ["O", 0.4165, 0.4912, 0.7031], ["Ge", 0.1235, 0.3279, 0.745], ["Al", 0.9037, 0.6173, 0.8836], ["O", 0.2014, 0.055, 0.8638], ["Al", 0.7873, 0.4593, 0.695], ["O", 0.9252, 0.2988, 0.0827], ["Ge", 0.3059, 0.8822, 0.1928], ["O", 0.4413, 0.8325, 0.13], ["Al", 0.0286, 0.8166, 0.862], ["N", 0.6986, 0.2433, 0.4493], ["O", 0.6493, 0.9271, 0.991], ["O", 0.0658, 0.6547, 0.8352], ["Ge", 0.9839, 0.855, 0.1091], ["O", 0.6223, 0.5931, 0.3954], ["O", 0.8996, 0.0923, 0.3495], ["Al", 0.5564, 0.5215, 0.6915], ["O", 0.0743, 0.1267, 0.0521], ["N", 0.3502, 0.1789, 0.2596], ["N", 0.3288, 0.2061, 0.9966], ["O", 0.1058, 0.5415, 0.2324], ["Al", 0.3248, 0.4417, 0.7987], ["Ge", 0.1553, 0.0143, 0.9984], ["O", 0.1729, 0.4684, 0.7955], ["O", 0.3485, 0.4047, 0.1491], ["O", 0.0087, 0.8939, 0.4526], ["Al", 0.2597, 0.383, 0.5179], ["Ge", 0.0677, 0.268, 0.0782], ["O", 0.3365, 0.9399, 0.324], ["N", 0.5359, 0.6269, 0.0248], ["Ge", 0.6203, 0.3623, 0.9217], ["O", 0.4611, 0.8986, 0.9027], ["Ge", 0.1149, 0.7049, 0.695], ["O", 0.455, 0.5927, 0.2162], ["N", 0.0042, 0.2671, 0.8054], ["O", 0.8331, 0.5923, 0.7494], ["Ge", 0.8287, 0.1491, 0.4654], ["O", 0.2472, 0.3688, 0.365], ["Ge", 0.3626, 0.1209, 0.1183], ["O", 0.1999, 0.5934, 0.0165], ["Ge", 0.4843, 0.5485, 0.3561], ["O", 0.8697, 0.5041, 0.183], ["Ge", 0.6417, 0.6141, 0.9227], ["Ge", 0.38, 0.1597, 0.5863], ["O", 0.3615, 0.454, 0.939], ["O", 0.5839, 0.2222, 0.8752], ["N", 0.0237, 0.667, 0.5787], ["N", 0.0097, 0.7082, 0.1329], ["N", 0.4262, 0.6555, 0.456], ["Ge", 0.9585, 0.6068, 0.2289], ["Ge", 0.0554, 0.7573, 0.461], ["O", 0.9704, 0.5038, 0.9534], ["N", 0.9325, 0.208, 0.557], ["O", 0.3691, 0.3039, 0.5713], ["N", 0.0696, 0.891, 0.9876], ["Al", 0.4542, 0.4992, 0.0673], ["Ge", 0.5026, 0.9373, 0.039], ["O", 0.6333, 0.7768, 0.2234], ["N", 0.7391, 0.0413, 0.5283], ["N", 0.6306, 0.9932, 0.7566], ["Ge", 0.9321, 0.9491, 0.3382], ["Ge", 0.3082, 0.1554, 0.8535], ["O", 0.7459, 0.1154, 0.1143], ["Al", 0.7792, 0.9979, 0.0234], ["Ge", 0.2873, 0.6573, 0.5165], ["Al", 0.7854, 0.738, 0.751], ["N", 0.2743, 0.9938, 0.0947], ["O", 0.9585, 0.6521, 0.3762], ["O", 0.7852, 0.3022, 0.7062], ["N", 0.4012, 0.1118, 0.7385], ["O", 0.795, 0.8447, 0.6568], ["O", 0.2387, 0.7578, 0.1986], ["O", 0.026, 0.9361, 0.2267], ["Al", 0.1163, 0.5192, 0.9269], ["Ge", 0.1167, 0.4086, 0.3042], ["O", 0.7842, 0.5874, 0.9769], ["Al", 0.1588, 0.6568, 0.1354], ["Ge", 0.9066, 0.2031, 0.7135], ["O", 0.2578, 0.6955, 0.6584], ["N", 0.47, 0.0928, 0.4776], ["O", 0.5986, 0.653, 0.6329], ["Ge", 0.673, 0.8699, 0.3263], ["O", 0.6585, 0.4395, 0.6111], ["N", 0.7612, 0.3484, 0.9743], ["N", 0.6319, 0.4881, 0.8262], ["O", 0.1123, 0.2938, 0.215], ["N", 0.5036, 0.0683, 0.1023], ["O", 0.8431, 0.0999, 0.9363], ["O", 0.5813, 0.199, 0.6426], ["N", 0.6575, 0.7405, 0.8343], ["Al", 0.2953, 0.3523, 0.0221], ["Al", 0.6085, 0.3207, 0.3487], ["Al", 0.9696, 0.5506, 0.4931], ["Ge", 0.0006, 0.3381, 0.5299], ["N", 0.6341, 0.0167, 0.3124], ["O", 0.2653, 0.1101, 0.4958], ["O", 0.8205, 0.8565, 0.3288], ["O", 0.0892, 0.8432, 0.7339], ["N", 0.0084, 0.4245, 0.4061], ["N", 0.481, 0.3995, 0.3606], ["O", 0.6203, 0.8263, 0.4603], ["Al", 0.6195, 0.1133, 0.1925], ["Al", 0.5291, 0.7069, 0.1525], ["O", 0.9017, 0.4542, 0.5873], ["O", 0.266, 0.2903, 0.794], ["Al", 0.3674, 0.3321, 0.2777], ["Ge", 0.5522, 0.1288, 0.7661], ["Ge", 0.5989, 0.8751, 0.8488], ["Ge", 0.351, 0.0784, 0.376], ["Ge", 0.7575, 0.9835, 0.6664], ["Ge", 0.8133, 0.2172, 0.0173], ["O", 0.8677, 0.0624, 0.7247], ["O", 0.5427, 0.3861, 0.0409]]}, "structure_after_r2scan": {"lattice_angstrom": [[12.221, -0.144, -0.059], [-0.144, 11.621, 0.026], [-0.059, 0.026, 12.038]], "sites_fractional": [["O", 0.6188, 0.2581, 0.2302], ["O", 0.1455, 0.3674, 0.9974], ["Ge", 0.6113, 0.0872, 0.4515], ["N", 0.1355, 0.3324, 0.5947], ["Ge", 0.5655, 0.6962, 0.5038], ["O", 0.2005, 0.7581, 0.4335], ["O", 0.2314, 0.5272, 0.5025], ["Al", 0.853, 0.4557, 0.0404], ["Al", 0.6755, 0.2968, 0.6016], ["O", 0.8933, 0.767, 0.8582], ["O", 0.8453, 0.8752, 0.08], ["O", 0.4193, 0.4888, 0.7057], ["Ge", 0.1259, 0.326, 0.743], ["Al", 0.9017, 0.6146, 0.8824], ["O", 0.206, 0.0489, 0.864], ["Al", 0.7996, 0.4606, 0.6796], ["O", 0.9268, 0.2963, 0.0756], ["Ge", 0.3125, 0.8774, 0.1904], ["O", 0.443, 0.8305, 0.127], ["Al", 0.031, 0.8173, 0.8587], ["N", 0.6933, 0.2484, 0.4527], ["O", 0.6465, 0.9223, 0.9944], ["O", 0.0646, 0.6536, 0.8285], ["Ge", 0.9821, 0.8552, 0.1054], ["O", 0.6144, 0.5949, 0.4045], ["O", 0.8905, 0.0994, 0.3497], ["Al", 0.5581, 0.5207, 0.7007], ["O", 0.0779, 0.1225, 0.0476], ["N", 0.3555, 0.1776, 0.2587], ["N", 0.3281, 0.2073, 0.9957], ["O", 0.1064, 0.5379, 0.2284], ["Al", 0.3257, 0.4452, 0.8006], ["Ge", 0.1608, 0.0112, 0.9987], ["O", 0.176, 0.4697, 0.7944], ["O", 0.3448, 0.4061, 0.1483], ["O", 0.0109, 0.9031, 0.4444], ["Al", 0.2577, 0.3822, 0.5156], ["Ge", 0.0659, 0.2659, 0.0739], ["O", 0.3482, 0.9338, 0.3206], ["N", 0.5433, 0.6259, 0.0314], ["Ge", 0.6163, 0.3576, 0.93], ["O", 0.4643, 0.8988, 0.9016], ["Ge", 0.1173, 0.7097, 0.6918], ["O", 0.4554, 0.5946, 0.2196], ["N", 0.0045, 0.2705, 0.8016], ["O", 0.8312, 0.59, 0.7493], ["Ge", 0.8218, 0.1531, 0.4658], ["O", 0.2453, 0.3657, 0.3631], ["Ge", 0.3674, 0.1228, 0.117], ["O", 0.1946, 0.5975, 0.0105], ["Ge", 0.4794, 0.5514, 0.3593], ["O", 0.873, 0.5003, 0.183], ["Ge", 0.6446, 0.6116, 0.9293], ["Ge", 0.3787, 0.1568, 0.5855], ["O", 0.3605, 0.4588, 0.9407], ["O", 0.5826, 0.2139, 0.8796], ["N", 0.0291, 0.6722, 0.5742], ["N", 0.0143, 0.7085, 0.1342], ["N", 0.4228, 0.6605, 0.458], ["Ge", 0.9642, 0.604, 0.2283], ["Ge", 0.0605, 0.7662, 0.4579], ["O", 0.9696, 0.5024, 0.9521], ["N", 0.9291, 0.2056, 0.5568], ["O", 0.3645, 0.3038, 0.5689], ["N", 0.0704, 0.8881, 0.9874], ["Al", 0.4558, 0.4966, 0.0673], ["Ge", 0.5047, 0.9391, 0.0377], ["O", 0.6322, 0.7818, 0.2277], ["N", 0.7327, 0.0445, 0.5314], ["N", 0.6276, 0.9905, 0.7556], ["Ge", 0.9265, 0.9543, 0.335], ["Ge", 0.3107, 0.154, 0.8533], ["O", 0.7461, 0.1071, 0.1186], ["Al", 0.777, 0.9883, 0.0281], ["Ge", 0.2861, 0.6636, 0.5151], ["Al", 0.7859, 0.7391, 0.7548], ["N", 0.2784, 0.991, 0.0938], ["O", 0.9674, 0.6536, 0.3723], ["O", 0.7889, 0.3039, 0.7025], ["N", 0.4007, 0.112, 0.7383], ["O", 0.7911, 0.8431, 0.6558], ["O", 0.2431, 0.7506, 0.2001], ["O", 0.0129, 0.946, 0.221], ["Al", 0.1125, 0.5215, 0.9205], ["Ge", 0.1175, 0.4034, 0.3018], ["O", 0.7871, 0.5853, 0.9763], ["Al", 0.1577, 0.6561, 0.1311], ["Ge", 0.9064, 0.2041, 0.7118], ["O", 0.2572, 0.7003, 0.6564], ["N", 0.4695, 0.0939, 0.4791], ["O", 0.59, 0.6579, 0.6398], ["Ge", 0.6711, 0.874, 0.3327], ["O", 0.6636, 0.4459, 0.6177], ["N", 0.7546, 0.3446, 0.9837], ["N", 0.6207, 0.4853, 0.838], ["O", 0.11, 0.2878, 0.2111], ["N", 0.506, 0.0726, 0.1027], ["O", 0.84, 0.0922, 0.9407], ["O", 0.5785, 0.2027, 0.6462], ["N", 0.6628, 0.7391, 0.8391], ["Al", 0.2902, 0.3556, 0.0213], ["Al", 0.6056, 0.3264, 0.3492], ["Al", 0.9801, 0.5516, 0.4878], ["Ge", 0.0056, 0.3334, 0.5267], ["N", 0.6306, 0.0223, 0.3166], ["O", 0.2691, 0.1011, 0.492], ["O", 0.8151, 0.8587, 0.336], ["O", 0.0931, 0.8497, 0.7341], ["N", 0.0138, 0.4207, 0.4033], ["N", 0.477, 0.3979, 0.3602], ["O", 0.6173, 0.832, 0.465], ["Al", 0.622, 0.1181, 0.194], ["Al", 0.5319, 0.708, 0.1558], ["O", 0.9092, 0.4556, 0.5799], ["O", 0.2647, 0.2888, 0.7932], ["Al", 0.3632, 0.3341, 0.2775], ["Ge", 0.549, 0.1257, 0.7662], ["Ge", 0.5986, 0.8718, 0.8504], ["Ge", 0.3559, 0.0749, 0.3749], ["Ge", 0.7513, 0.9835, 0.6668], ["Ge", 0.8106, 0.2117, 0.02], ["O", 0.8604, 0.0624, 0.7287], ["O", 0.5353, 0.3768, 0.0446]]}, "run_times": ["r²SCAN and HSE06 on the channel's crystal in our DFT code (8 atoms): 8 s on 16 vCPUs (Intel Xeon).", "melt, quench and vibrations of the glass with PET-MAD, 6 runs (123 atoms): 1,290 to 2,899 s each on 4 vCPUs (AMD EPYC, Intel Xeon).", "r²SCAN relaxation of the glass in our DFT code, 6 runs (123 atoms): 88 to 394 s each on 16 vCPUs (AMD EPYC, Intel Xeon).", "levels of the glass in our DFT code, once with HSE06 and twice with dielectric-dependent PBE0, 6 runs (123 atoms): 463 to 954 s each on 16 vCPUs (AMD EPYC, Intel Xeon).", "melt and quench of the insulator on the channel with PET-MAD, 10 runs (294 atoms): 777 to 1,402 s each on 16 vCPUs (AMD EPYC, Intel Xeon).", "r²SCAN relaxation of the stack in our DFT code, 10 runs (390 atoms): 213 to 458 s each on 16 vCPUs (AMD EPYC, Intel Xeon)."]}